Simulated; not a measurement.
{"series": "Guests put into the same voids of amorphous Ni₅₅W₄₅, in which only the guest changes", "guest": "In", "host": "amorphous Ni₅₅W₄₅", "what": "One extra In atom, put in turn into each cell's roomiest void and the roomiest that lies 4.5 Å or more from that, and the lowest way that was found out of the place in which it comes to rest. That can be the site of a host atom, which it has pushed away. These are single hops, often uphill or with neighbours moving too, and not a path across the film.", "method": "Plane-wave PAW DFT in our DFT code, in neutral cells at the host's own lattice, with a Gaussian smearing of 0.1 eV and no vibrational terms. r²SCAN relaxed the atoms to about 0.025 eV/Å, and ran climbing-image elastic bands to 0.06, at the one k-point (¼, ¼, ¼) and without the program's default test that a top has only one unstable direction. Its energies are single points with a search for lower electronic states, on a shifted 2×2×2 mesh, with a smooth cutoff centred on 510 eV, and are extrapolated to no smearing. PBEsol and RPBE have the same structures, scaled to the host's volume in that functional, with no relaxation or search of their own, so a very low barrier can come out negative. They start from r²SCAN's state, or for a foreign guest from V to Ni afresh, with a moment on it.", "search": "The learned potential PET-MAD-S 1.6 let the guest fall, up to six times, to any lower state that it found within 2 Å or behind a barrier under 0.3 eV. It then pulled it in up to 16 directions until it rested in a well 2 Å or more away, and relaxed up to six of those paths. r²SCAN ran up to four of the lowest. From r²SCAN's start, another learned potential then made bands to up to 32 points around the guest, and r²SCAN ran up to three of the lowest. Where r²SCAN met a lower start, both searches proposed again from there, for up to six rounds in all. r²SCAN's lowest band from the last start that moves the guest 1.8 Å or more is given, with any that ends in a well preferred.", "definitions": "The solution energy is the cell's with the guest, less the host's and that of an atom of the guest's element. Where the host relaxed to a lower state once the guest was taken out, that state is the reference (host_settled_by_eV). The barrier is the path's top over its start, and the top over the element is the sum of those two. Any settling of the glass along the path counts in its top and end. An element's reference is its crystal, relaxed in each functional: body-centred tetragonal In. A rate is (kT/h) exp(−barrier/kT), with that prefactor assumed, for a guest that is already at the start. It ignores the hop back, and so is no rate of diffusion. Neighbours lie within 0.45 Å of the sum of the two covalent radii. Charges and volumes are Bader's, and are null where the program warned of unstable basins at or beside the guest, and for Be, whose charges proved erratic. Moments are Hirshfeld's, and in a host that is otherwise no magnet a small one on the cell alone may be an artefact. atoms_near lists those within 3.6 Å of the guest, by their x, y and z from it in Å. band is at the one k-point, and gives each image's distance of the guest from its start in Å, and its energy in eV. Of the other bands, an unfinished one was usually stopped as too high, so its top is no saddle, and one to no well ends under 0.05 eV below its top. band's_warnings are the program's own codes. estimated_change_at_a_relaxed_volume_eV comes from the pressures and the bulk modulus, and isn't included in any value.", "lab_check": "This missed its check. In 16 scored cases in glasses of metals alone, the main method's mean barrier was on average 48% from the measured activation energy of diffusion (Hahn et al., 1987; Dörner and Mehrer, 1991; Sharma et al., 1994; Faupel et al., 2003; Rigoni et al., 2024), and too low in all, where our mark was 20%. So these single hops' barriers and rates shouldn't be taken for those of long-range diffusion. Changes between guests in one glass were off by a mean of 0.18 eV, or 65% of their measured size, and 8 of the 8 over 0.3 eV had the right sign. Ag's mean barrier in CuZr was 32% over a doubtful measurement that we had set aside beforehand. No solution energy was checked.", "known_errors": "Sites differ, so in nitrides and carbides a case's mean solution energy has a standard error of about 0.24 eV (34% of its typical size), and its mean barrier one of 0.23 eV (18%). In other hosts those are 0.16 eV (26%) and 0.18 eV (16%). A missed path leaves a barrier too high, and a missed site leaves a solution energy too high and usually its barrier too low. A settling of the glass that no run exposed counts as binding, and leaves a solution energy too low. The later rounds of the search lowered the first round's top by over 0.1 eV in 161 of 791 voids. In 5% of hops the motion across the top is chiefly the host's, so the barrier of the guest's own step may differ. In 15 cases, a search twice as hard from another seed moved 90 solution energies by a mean of 0.24 eV (31% of their mean size): 22 down and 14 up by over 0.1 eV, and at worst by 2.0. It moved 88 barriers by a mean of 0.29 eV (22% of their mean size): 22 down and 24 up by over 0.1 eV, and at worst by 2.5. It moved those 15 cases' mean barriers by a mean of 0.16 eV (12% of their mean size). Going from the one k-point to the mesh moved 1309 barriers of voids and vacancies by a mean of 0.05 eV (5% of their mean size), and a 3×3×3 mesh then moved 16 voids' barriers by a mean of 0.02 eV (1% of their mean size). VASP's r²SCAN, on the same structures, differed from 23 barriers by a mean of 0.005 eV (0.5% of their mean size). The test of a top's order left 13 voids' barriers unchanged, 12 of them in metallic glasses. Three more, in trial cells of nitrides, gave no comparison, as the repeat found a lower start. No larger cell was tried.", "the_host": {"cells": "3 periodic cells with no surface, chosen from four or five for a low energy and no strong Bragg peak, though so small a cell can be partly ordered or demixed. Learned potentials quenched them from the melt (NEP89, under 1 GPa, at about 2 and 30 K/ps; PET-MAD-S 1.6 at about 60 K/ps). The learned PET-MAD-S 1.6 annealed each briefly and kept whichever of 520 or more local disturbances, swaps of unlike atoms among them, lowered it, and r²SCAN relaxed it to about zero stress. Such a glass can still settle further, and a deposited film can be more porous, less pure or crystalline.", "atoms_in_a_cell": {"Ni": 55, "W": 45}, "in_r²SCAN_without_spin": {"density_g_cm3": 14.75, "one_cell's_rough_bulk_modulus_GPa": 280, "states_at_the_Fermi_level_per_eV_and_atom": 0.85, "mean_Bader_charges_e": {"Ni": -0.38, "W": 0.46}}}, "over_the_voids": {"solution_energy_eV": {"count": 6, "mean": {"r²SCAN": 0.65, "PBEsol": 0.65, "RPBE": 0.88}, "r²SCAN's_range": [0.19, 1.61], "r²SCAN's_standard_error": 0.21, "methods'_agreement_beyond_0.05_eV": {"on_each_member's_sign": {"agree": 6, "disagree": 0}, "on_each_pair's_order": {"agree": 13, "disagree": 1, "too_close_to_tell": 1}}}, "barrier_eV": {"count": 6, "mean": {"r²SCAN": 2.27, "PBEsol": 2.29, "RPBE": 2.04}, "r²SCAN's_range": [1.41, 3.23], "r²SCAN's_standard_error": 0.28, "methods'_agreement_beyond_0.05_eV": {"on_each_member's_sign": {"agree": 6, "disagree": 0}, "on_each_pair's_order": {"agree": 14, "disagree": 0, "too_close_to_tell": 1}}}, "top_over_the_element_eV": {"count": 6, "mean": {"r²SCAN": 2.92, "PBEsol": 2.94, "RPBE": 2.93}, "r²SCAN's_range": [1.91, 3.42], "r²SCAN's_standard_error": 0.22, "methods'_agreement_beyond_0.05_eV": {"on_each_member's_sign": {"agree": 6, "disagree": 0}, "on_each_pair's_order": {"agree": 12, "disagree": 2, "too_close_to_tell": 1}}}}, "voids": [{"cell": 1, "took_the_site_of_a_host_atom": "Ni", "solution_energy_eV": {"r²SCAN": 0.21, "PBEsol": 0.16, "RPBE": 0.44}, "barrier_eV": {"r²SCAN": 2.49, "PBEsol": 2.51, "RPBE": 2.4}, "top_over_the_element_eV": {"r²SCAN": 2.7, "PBEsol": 2.67, "RPBE": 2.84}, "end_over_start_eV": {"r²SCAN": 0.23, "PBEsol": 0.23, "RPBE": 0.18}, "log10_of_the_hop's_rate_per_s": {"100 °C": {"r²SCAN": -20.7, "PBEsol": -21.0, "RPBE": -19.5, "spread": 1.5}, "400 °C": {"r²SCAN": -5.5, "PBEsol": -5.6, "RPBE": -4.8, "spread": 0.8}}, "in_r²SCAN": {"start's_distance_from_the_void_Å": 1.8, "at_the_start": {"neighbours": {"Ni": {"count": 7, "shortest_Å": 2.54, "mean_Å": 2.8}, "W": {"count": 8, "shortest_Å": 2.76, "mean_Å": 3.04}}, "charge_e": 0.35, "volume_Å³": 15.4, "moment_μB": 0.0, "atoms_near": "Ni 1.98 -0.60 -1.48; Ni 0.03 2.24 1.42; W -2.65 -0.71 -0.36; W 0.17 0.08 2.76; Ni -1.97 1.73 -0.90; W 2.41 1.31 0.45; W -0.45 -1.17 -2.49; Ni 0.27 2.76 -0.81; Ni -1.04 -2.68 -0.18; Ni -1.72 -1.42 1.87; Ni 0.61 -2.26 1.83; W -2.30 1.36 1.64; W 1.38 -2.88 -0.43; W 1.83 1.62 -2.35; W -0.67 1.52 -3.06"}, "host_atoms_displaced_over_1_Å_at_the_start": {"Ni": 5}, "rise_in_the_cell's_pressure_on_insertion_GPa": 3.75, "estimated_change_at_a_relaxed_volume_eV": {"solution_energy": -0.21, "barrier": -0.1}, "at_the_top": {"neighbours": {"Ni": {"count": 6, "shortest_Å": 2.36, "mean_Å": 2.53}, "W": {"count": 6, "shortest_Å": 2.84, "mean_Å": 3.0}}, "charge_e": 0.39, "volume_Å³": 14.6, "moment_μB": 0.0, "atoms_near": "Ni 1.22 0.90 -1.81; Ni -0.30 -1.25 1.99; Ni -2.04 -1.39 -0.34; Ni -0.90 2.26 -0.71; Ni 1.94 -1.60 0.86; Ni 2.75 0.25 -0.25; W -0.76 1.32 2.40; W -1.38 0.20 -2.52; W -0.12 -2.89 -0.43; W 1.41 2.55 0.36; W 2.02 0.67 2.22; Ni -2.60 -0.28 1.75; Ni 0.93 -1.27 -2.75; W -3.25 0.77 -0.42"}, "moving_most_across_the_top": "W, 5.4 Å from the guest", "at_the_end": {"neighbours": {"Ni": {"count": 9, "shortest_Å": 2.5, "mean_Å": 2.61}, "W": {"count": 4, "shortest_Å": 3.01, "mean_Å": 3.12}}, "charge_e": 0.56, "volume_Å³": 14.5, "moment_μB": 0.0}, "jump_Å": 3.02, "neighbours_left_behind": 10, "other_atoms_that_moved_over_1_Å": ["W 2.8", "Ni 2.8", "W 2.6"], "band": [[0.0, 0.0], [0.4, 0.38], [0.7, 1.64], [1.0, 1.83], [1.3, 2.16], [1.6, 2.55], [1.7, 2.21], [2.0, 1.3], [2.5, 0.81], [3.0, 0.28], [3.0, 0.21]], "other_bands'_tops_eV": ["4.19 (unfinished)", "5.02 (unfinished)", "5.30 (unfinished)"], "moved_with_spin": false, "rise_in_the_cell's_pressure_from_start_to_top_GPa": 0.8}}, {"cell": 1, "took_the_site_of_a_host_atom": "W", "doubts": ["Some of these results are doubtful; see the notes after them."], "solution_energy_eV": {"r²SCAN": 0.73, "PBEsol": 0.64, "RPBE": 0.97}, "barrier_eV": {"r²SCAN": 2.52, "PBEsol": 2.59, "RPBE": 2.36}, "top_over_the_element_eV": {"r²SCAN": 3.25, "PBEsol": 3.22, "RPBE": 3.33}, "end_over_start_eV": {"r²SCAN": 2.53, "PBEsol": 2.63, "RPBE": 2.42}, "log10_of_the_hop's_rate_per_s": {"100 °C": {"r²SCAN": -21.2, "PBEsol": -22.0, "RPBE": -18.9, "spread": 3.1}, "400 °C": {"r²SCAN": -5.7, "PBEsol": -6.2, "RPBE": -4.5, "spread": 1.7}}, "in_r²SCAN": {"start's_distance_from_the_void_Å": 2.1, "at_the_start": {"neighbours": {"Ni": {"count": 6, "shortest_Å": 2.52, "mean_Å": 2.77}, "W": {"count": 7, "shortest_Å": 2.78, "mean_Å": 2.89}}, "charge_e": 0.15, "volume_Å³": 15.8, "moment_μB": 0.0, "atoms_near": "Ni -1.74 0.87 -1.60; Ni 1.67 0.01 2.01; Ni -0.19 2.65 -0.36; Ni 0.08 1.97 1.94; W -2.41 -1.33 -0.41; W 2.39 -1.44 -0.20; W 0.14 -2.29 1.60; W 2.34 1.54 -0.21; W -2.43 1.09 1.14; Ni -0.71 -0.23 2.85; W 0.60 1.55 -2.47; Ni -0.39 -0.74 -2.99; W -0.30 -2.75 -1.58"}, "host_atoms_displaced_over_1_Å_at_the_start": {"Ni": 2, "W": 3}, "rise_in_the_cell's_pressure_on_insertion_GPa": 3.83, "estimated_change_at_a_relaxed_volume_eV": {"solution_energy": -0.22, "barrier": -0.2}, "at_the_top": {"neighbours": {"Ni": {"count": 4, "shortest_Å": 2.54, "mean_Å": 2.67}, "W": {"count": 7, "shortest_Å": 2.76, "mean_Å": 2.93}}, "charge_e": 0.14, "volume_Å³": 16.9, "moment_μB": 0.0, "atoms_near": "Ni -1.70 0.82 -1.70; Ni -0.03 1.85 1.86; W 2.28 1.49 -0.44; Ni -0.78 -0.36 2.62; Ni -0.15 2.73 -0.41; W 2.32 -1.50 -0.39; W 0.09 -2.42 1.39; W -2.42 -1.38 -0.48; W -2.52 1.04 1.06; W 0.56 1.61 -2.61; Ni -0.32 -0.68 -3.23; W -0.41 -2.70 -1.90"}, "moving_most_across_the_top": "Ni, 3.8 Å from the guest", "at_the_end": {"neighbours": {"Ni": {"count": 4, "shortest_Å": 2.47, "mean_Å": 2.65}, "W": {"count": 7, "shortest_Å": 2.75, "mean_Å": 2.91}}, "charge_e": 0.18, "volume_Å³": 16.3, "moment_μB": 0.0}, "jump_Å": 2.28, "neighbours_left_behind": 8, "other_atoms_that_moved_over_1_Å": ["Ni 3.0"], "band": [[0.0, 0.0], [0.1, 0.2], [0.2, 1.16], [0.2, 1.96], [0.2, 2.56], [0.2, 2.09], [0.1, 1.99], [0.3, 2.06], [0.9, 2.46], [1.7, 2.5], [2.3, 2.4]], "band's_warnings": ["neb_end_point"], "other_bands'_tops_eV": ["5.53 (unfinished)"], "moved_with_spin": false, "rise_in_the_cell's_pressure_from_start_to_top_GPa": 1.5}, "notes_on_the_results": {"doubts": ["The motion across the top is chiefly that of other atoms, so the barrier of the hopping atom's own step may differ.", "The end lies under 0.05 eV below the top, on the band or in the single points, so the guest may fall straight back."]}}, {"cell": 2, "took_the_site_of_a_host_atom": "Ni", "solution_energy_eV": {"r²SCAN": 0.19, "PBEsol": 0.2, "RPBE": 0.47}, "barrier_eV": {"r²SCAN": 3.23, "PBEsol": 3.22, "RPBE": 2.73}, "top_over_the_element_eV": {"r²SCAN": 3.42, "PBEsol": 3.42, "RPBE": 3.2}, "end_over_start_eV": {"r²SCAN": 2.93, "PBEsol": 2.96, "RPBE": 2.47}, "log10_of_the_hop's_rate_per_s": {"100 °C": {"r²SCAN": -30.8, "PBEsol": -30.6, "RPBE": -23.9, "spread": 6.9}, "400 °C": {"r²SCAN": -11.1, "PBEsol": -11.0, "RPBE": -7.3, "spread": 3.8}}, "in_r²SCAN": {"start's_distance_from_the_void_Å": 1.3, "at_the_start": {"neighbours": {"Ni": {"count": 5, "shortest_Å": 2.46, "mean_Å": 2.64}, "W": {"count": 8, "shortest_Å": 2.72, "mean_Å": 2.91}}, "charge_e": 0.25, "volume_Å³": 14.7, "moment_μB": 0.0, "atoms_near": "Ni -1.74 0.17 1.72; Ni -2.51 0.31 -0.68; Ni -1.77 -1.93 -0.10; Ni -0.84 1.90 -1.65; W 1.46 0.59 -2.21; W 2.51 -1.10 0.24; W 0.51 1.61 2.21; W -1.07 -0.52 -2.55; Ni 0.54 -2.70 0.65; W 0.64 -1.10 2.60; W 0.51 -2.46 -1.75; W -1.63 2.57 0.62; W 1.05 3.00 -0.15; Ni 2.81 1.46 0.42"}, "host_atoms_displaced_over_1_Å_at_the_start": {"Ni": 1}, "rise_in_the_cell's_pressure_on_insertion_GPa": 3.52, "estimated_change_at_a_relaxed_volume_eV": {"solution_energy": -0.18, "barrier": -0.27}, "at_the_top": {"neighbours": {"Ni": {"count": 4, "shortest_Å": 2.51, "mean_Å": 2.77}, "W": {"count": 7, "shortest_Å": 2.65, "mean_Å": 3.0}}, "charge_e": 0.31, "volume_Å³": 16.9, "moment_μB": 0.0, "atoms_near": "Ni -0.85 -2.26 0.69; Ni 1.66 1.90 0.67; W 0.17 1.33 -2.28; W -0.63 -0.64 2.63; W -0.87 -2.10 -1.75; W 1.95 -0.39 2.18; W -0.88 2.08 1.92; Ni 2.61 0.66 -1.24; Ni 1.51 -1.27 -2.26; Ni -3.00 -1.32 -0.27; W -2.26 0.05 -2.41; Ni -2.88 0.65 1.50; Ni 1.59 -2.90 -0.11; W -0.12 3.47 -0.21; Ni -2.07 2.41 -1.60"}, "moving_most_across_the_top": "the guest", "at_the_end": {"neighbours": {"Ni": {"count": 7, "shortest_Å": 2.59, "mean_Å": 2.71}, "W": {"count": 4, "shortest_Å": 2.82, "mean_Å": 2.86}}, "charge_e": 0.29, "volume_Å³": 16.7, "moment_μB": 0.0}, "jump_Å": 2.22, "neighbours_left_behind": 8, "other_atoms_that_moved_over_1_Å": ["W 2.4", "W 1.4"], "band": [[0.0, 0.0], [0.0, 0.04], [0.0, 0.15], [0.2, 0.73], [0.3, 1.41], [0.6, 2.34], [0.9, 3.07], [1.3, 3.26], [1.8, 3.12], [2.2, 2.88], [2.2, 2.86]], "other_bands'_tops_eV": ["3.31", "3.38 (unfinished)", "3.50 (unfinished)", "4.21 (unfinished)"], "moved_with_spin": false, "rise_in_the_cell's_pressure_from_start_to_top_GPa": 2.03}}, {"cell": 2, "took_the_site_of_a_host_atom": "Ni", "solution_energy_eV": {"r²SCAN": 0.5, "PBEsol": 0.42, "RPBE": 0.72}, "barrier_eV": {"r²SCAN": 1.41, "PBEsol": 1.47, "RPBE": 1.24}, "top_over_the_element_eV": {"r²SCAN": 1.91, "PBEsol": 1.9, "RPBE": 1.96}, "end_over_start_eV": {"r²SCAN": -0.12, "PBEsol": -0.09, "RPBE": -0.17}, "log10_of_the_hop's_rate_per_s": {"100 °C": {"r²SCAN": -6.1, "PBEsol": -7.0, "RPBE": -3.8, "spread": 3.2}, "400 °C": {"r²SCAN": 2.6, "PBEsol": 2.1, "RPBE": 3.9, "spread": 1.8}}, "in_r²SCAN": {"start's_distance_from_the_void_Å": 2.0, "at_the_start": {"neighbours": {"Ni": {"count": 4, "shortest_Å": 2.59, "mean_Å": 2.67}, "W": {"count": 9, "shortest_Å": 2.71, "mean_Å": 2.95}}, "charge_e": 0.21, "volume_Å³": 15.5, "moment_μB": 0.0, "atoms_near": "Ni 0.51 -2.50 -0.45; Ni -1.54 1.98 0.70; Ni 0.93 2.43 0.48; W -1.84 -1.91 0.56; W -0.74 2.06 -1.67; W 0.63 -1.54 2.20; W 2.26 1.11 -1.14; Ni -1.08 -1.66 -2.05; W 2.73 -0.04 1.29; W 0.30 1.40 2.70; W 1.42 -1.21 -2.49; W -2.05 0.15 2.38; W -2.69 0.32 -1.70"}, "host_atoms_displaced_over_1_Å_at_the_start": {"Ni": 3, "W": 1}, "rise_in_the_cell's_pressure_on_insertion_GPa": 3.37, "estimated_change_at_a_relaxed_volume_eV": {"solution_energy": -0.17, "barrier": -0.11}, "at_the_top": {"neighbours": {"Ni": {"count": 6, "shortest_Å": 2.42, "mean_Å": 2.69}, "W": {"count": 6, "shortest_Å": 2.7, "mean_Å": 2.81}}, "charge_e": 0.14, "volume_Å³": 15.0, "moment_μB": 0.0, "atoms_near": "Ni -0.43 0.43 2.35; Ni 1.49 0.77 -1.80; Ni -1.04 -2.11 -0.72; W -2.69 0.01 -0.24; W 2.53 0.76 0.57; W 1.85 -1.69 -1.09; W -1.13 2.30 0.95; Ni 0.66 -2.49 1.02; W -1.01 -0.27 -2.69; Ni -0.68 2.08 -1.93; Ni 1.18 2.81 -0.39; W -1.71 -1.73 1.89; Ni 1.09 2.23 2.09"}, "moving_most_across_the_top": "Ni, 2.4 Å from the guest", "at_the_end": {"neighbours": {"Ni": {"count": 7, "shortest_Å": 2.48, "mean_Å": 2.72}, "W": {"count": 6, "shortest_Å": 2.66, "mean_Å": 2.93}}, "charge_e": 0.24, "volume_Å³": 15.4, "moment_μB": 0.0}, "jump_Å": 2.29, "neighbours_left_behind": 6, "other_atoms_that_moved_over_1_Å": ["Ni 2.6", "W 2.5"], "band": [[0.0, 0.0], [0.2, 0.26], [0.5, 1.06], [0.9, 1.36], [1.3, 1.31], [1.6, 1.43], [1.7, 1.12], [1.9, 0.46], [2.0, 0.04], [2.2, -0.06], [2.3, -0.12]], "other_bands'_tops_eV": ["2.84", "2.88", "3.56 (unfinished)", "3.90 (unfinished)"], "moved_with_spin": false, "rise_in_the_cell's_pressure_from_start_to_top_GPa": 0.97}}, {"cell": 3, "took_the_site_of_a_host_atom": "Ni", "solution_energy_eV": {"r²SCAN": 1.61, "PBEsol": 1.7, "RPBE": 1.77}, "barrier_eV": {"r²SCAN": 1.53, "PBEsol": 1.61, "RPBE": 1.44}, "top_over_the_element_eV": {"r²SCAN": 3.14, "PBEsol": 3.31, "RPBE": 3.21}, "end_over_start_eV": {"r²SCAN": 0.05, "PBEsol": 0.05, "RPBE": 0.13}, "log10_of_the_hop's_rate_per_s": {"100 °C": {"r²SCAN": -7.8, "PBEsol": -8.8, "RPBE": -6.5, "spread": 2.3}, "400 °C": {"r²SCAN": 1.7, "PBEsol": 1.1, "RPBE": 2.4, "spread": 1.3}}, "in_r²SCAN": {"start's_distance_from_the_void_Å": 2.0, "at_the_start": {"neighbours": {"Ni": {"count": 4, "shortest_Å": 2.52, "mean_Å": 2.62}, "W": {"count": 7, "shortest_Å": 2.73, "mean_Å": 2.81}}, "charge_e": 0.1, "volume_Å³": 15.3, "moment_μB": 0.0, "atoms_near": "Ni 1.37 0.08 2.12; Ni 0.56 0.09 -2.53; Ni -1.14 -0.70 2.27; Ni 2.36 -1.29 0.35; W 0.62 -2.45 -1.03; W -1.89 -2.00 -0.01; W -0.54 1.80 2.02; W 0.04 2.72 -0.55; W -2.14 0.89 -1.58; W 2.54 1.03 -0.82; W 0.29 -2.53 1.65; Ni -1.21 -1.43 -2.55; Ni 2.00 2.19 1.26; Ni -2.57 1.97 0.61; Ni 2.62 -1.28 -2.02"}, "host_atoms_displaced_over_1_Å_at_the_start": {"Ni": 4}, "rise_in_the_cell's_pressure_on_insertion_GPa": 4.5, "estimated_change_at_a_relaxed_volume_eV": {"solution_energy": -0.3, "barrier": -0.12}, "at_the_top": {"neighbours": {"Ni": {"count": 7, "shortest_Å": 2.49, "mean_Å": 2.72}, "W": {"count": 7, "shortest_Å": 2.75, "mean_Å": 2.99}}, "charge_e": 0.34, "volume_Å³": 15.1, "moment_μB": 0.0, "atoms_near": "Ni 2.05 -1.30 -0.52; Ni -2.51 0.02 0.35; Ni 1.34 2.13 0.76; Ni -1.41 -0.86 2.10; W -1.22 2.01 1.43; W 2.00 1.28 -1.50; W 0.08 -2.19 -1.78; Ni 0.20 0.39 2.85; Ni 1.62 -1.56 1.83; W -0.45 -2.75 0.86; Ni 0.01 0.40 -2.93; W -0.49 2.68 -1.20; W -2.42 -1.94 -0.89; W -2.51 0.92 -2.17; W 3.43 0.31 0.99"}, "moving_most_across_the_top": "Ni, 2.9 Å from the guest", "at_the_end": {"neighbours": {"Ni": {"count": 6, "shortest_Å": 2.48, "mean_Å": 2.54}, "W": {"count": 6, "shortest_Å": 2.72, "mean_Å": 2.91}}, "charge_e": 0.27, "volume_Å³": 14.4, "moment_μB": 0.0}, "jump_Å": 2.27, "neighbours_left_behind": 5, "other_atoms_that_moved_over_1_Å": ["Ni 2.6", "Ni 2.6", "Ni 2.3"], "band": [[0.0, 0.0], [0.1, 0.24], [0.1, 0.53], [0.2, 0.76], [0.6, 1.23], [0.9, 1.52], [0.9, 1.36], [1.2, 1.32], [1.7, 0.96], [2.1, 0.2], [2.3, -0.03]], "other_bands'_tops_eV": ["1.81", "3.70", "1.88 (unfinished)", "2.01 (unfinished)", "2.01 (unfinished)"], "moved_with_spin": false, "rise_in_the_cell's_pressure_from_start_to_top_GPa": 0.86}}, {"cell": 3, "took_the_site_of_a_host_atom": "Ni", "solution_energy_eV": {"r²SCAN": 0.67, "PBEsol": 0.78, "RPBE": 0.93}, "barrier_eV": {"r²SCAN": 2.41, "PBEsol": 2.36, "RPBE": 2.09}, "top_over_the_element_eV": {"r²SCAN": 3.08, "PBEsol": 3.14, "RPBE": 3.02}, "end_over_start_eV": {"r²SCAN": 1.0, "PBEsol": 1.08, "RPBE": 0.81}, "log10_of_the_hop's_rate_per_s": {"100 °C": {"r²SCAN": -19.7, "PBEsol": -19.0, "RPBE": -15.3, "spread": 4.4}, "400 °C": {"r²SCAN": -4.9, "PBEsol": -4.5, "RPBE": -2.5, "spread": 2.4}}, "in_r²SCAN": {"start's_distance_from_the_void_Å": 1.6, "at_the_start": {"neighbours": {"Ni": {"count": 9, "shortest_Å": 2.52, "mean_Å": 2.73}, "W": {"count": 6, "shortest_Å": 2.9, "mean_Å": 3.01}}, "charge_e": 0.44, "volume_Å³": 14.8, "moment_μB": 0.0, "atoms_near": "Ni -1.83 1.57 -0.71; Ni 0.06 0.49 2.56; Ni 0.04 -1.87 -1.84; Ni 0.53 1.95 -1.68; Ni 2.18 0.40 1.48; Ni -1.17 0.03 -2.49; Ni 1.42 0.04 -2.48; W 0.97 -1.78 2.08; W -2.39 -1.54 -0.64; W 2.41 -1.54 -0.62; Ni -0.04 -2.92 0.30; Ni -1.97 1.42 1.71; W 0.46 2.87 0.67; W -1.93 -1.21 2.05; W 2.99 1.07 -0.72"}, "host_atoms_displaced_over_1_Å_at_the_start": {"Ni": 2}, "rise_in_the_cell's_pressure_on_insertion_GPa": 4.08, "estimated_change_at_a_relaxed_volume_eV": {"solution_energy": -0.24, "barrier": -0.12}, "at_the_top": {"neighbours": {"Ni": {"count": 7, "shortest_Å": 2.35, "mean_Å": 2.69}, "W": {"count": 4, "shortest_Å": 2.59, "mean_Å": 2.77}}, "charge_e": 0.22, "volume_Å³": 15.1, "moment_μB": 0.0, "atoms_near": "Ni 1.54 1.28 -1.23; Ni 1.14 1.37 1.74; W -1.68 -1.07 -1.65; Ni -0.91 2.07 -1.28; W -1.52 -0.72 2.05; Ni -1.14 2.16 1.09; W 2.22 -0.93 1.22; Ni 1.09 -2.44 -0.47; Ni 0.98 -1.06 -2.52; Ni 0.10 -2.53 1.79; W -2.96 0.98 -0.18; Ni -0.11 0.92 -3.19; Ni 0.69 -0.56 3.33; Ni 3.23 1.25 0.66; W -1.22 -3.32 -0.17"}, "moving_most_across_the_top": "the guest", "at_the_end": {"neighbours": {"Ni": {"count": 7, "shortest_Å": 2.53, "mean_Å": 2.74}, "W": {"count": 7, "shortest_Å": 2.75, "mean_Å": 2.97}}, "charge_e": 0.34, "volume_Å³": 15.1, "moment_μB": 0.0}, "jump_Å": 2.52, "neighbours_left_behind": 7, "other_atoms_that_moved_over_1_Å": ["Ni 2.6", "W 2.3", "Ni 2.1", "Ni 2.0", "W 1.1"], "band": [[0.0, 0.0], [0.2, 0.29], [0.5, 1.11], [0.8, 1.86], [1.2, 2.42], [1.5, 2.56], [1.8, 2.43], [2.1, 1.89], [2.3, 1.73], [2.4, 1.37], [2.5, 1.04]], "other_bands'_tops_eV": ["2.59", "2.93 (unfinished)", "3.55 (unfinished)", "3.93 (unfinished)", "4.49 (unfinished)"], "moved_with_spin": false, "rise_in_the_cell's_pressure_from_start_to_top_GPa": 0.89}}], "run_times": ["a search for paths on the learned potential PET-MAD-S 1.6 (101 atoms): 4,182 s on 16 vCPUs (AMD EPYC).", "r²SCAN relaxations and elastic bands in our DFT code, for a guest in a void, 14 runs (101 atoms): 20 to 85 s each on one H100.", "searches for saddles and their ends with a learned potential, and not DFT, 7 runs (101 atoms): 30 to 138 s each on one shared H100.", "searches for lower electronic states, and single points in r²SCAN, PBEsol and RPBE, in our DFT code, 7 runs (100 to 101 atoms): 49 to 131 s each on one H100.", "a search for paths on the learned potential PET-MAD-S 1.6 (101 atoms): 2,329 s on 4 vCPUs (AMD EPYC).", "r²SCAN relaxation of an element's crystal in our DFT code (1 atoms): 19 s on 8 vCPUs (AMD EPYC).", "PBEsol relaxation of an element's crystal in our DFT code (1 atoms): 16 s on 8 vCPUs (AMD EPYC).", "RPBE relaxation of an element's crystal in our DFT code (1 atoms): 20 s on 8 vCPUs (AMD EPYC).", "searches for lower electronic states, and single points in r²SCAN, PBEsol and RPBE, in our DFT code, 2 runs (100 atoms): 46 to 49 s each on one H200."]}